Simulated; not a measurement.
{"formula": "Zr6CuBi2", "space_group": "P-62m", "property": "shifts of the vibrations at Γ with pressure", "method": {"name": "harmonic modes at Γ, from force constants by perturbation theory in r²SCAN, in cells with 2% less and more volume, with the shape and atoms relaxed", "program": "The DFT code, with our own scripts for the modes and their slopes", "known_error": "In our only test on a metal, Sb, the slope was nearly twice the measured one, while in 14 insulators without moments, half of 62 measured slopes, all under 10 cm⁻¹ per GPa, were met within 0.4."}, "notes": ["A Grüneisen parameter is −d ln ν/d ln V, and a slope is that times the frequency over the bulk modulus, both at zero pressure and 0 K.", "In our tests, two codes' Grüneisen parameters differed by up to 0.15 for lines above 170 cm⁻¹, and mostly by up to 0.4 for those from 90 to 150, and none under 90 was compared. For a line near 90 cm⁻¹ that pressure softens fast, they were −5.9 and −4.4.", "In our tests on 20 non-magnetic metals in r²SCAN, 1.5 times the k-points along each axis changed the highest line's Grüneisen parameter by 3% or less in 18, and by 10 and 14% in the other two.", "The k-points can move a metal's low modes far: in our tests a denser mesh raised one by half in one metal, and made a large imaginary one real in another.", "The vibrations are calculated without spin–orbit coupling, which can shift them with such heavy atoms."], "caution": "Some of these results are doubtful; see the notes after them.", "values": {"highest_mode_slope_cm-1_per_GPa": 3.2, "highest_mode_gruneisen_parameter": 1.61, "least_gruneisen_parameter_of_modes_from_50_cm-1": 1.1, "modes": [{"frequency_cm-1": 79, "symmetry": "E′", "allowed_in": "Raman and infrared", "gruneisen_parameter": 1.1, "slope_cm-1_per_GPa": 0.8, "kinetic_energy_and_motion": "Bi 62%, Zr 38%"}, {"frequency_cm-1": 91, "symmetry": "A2″", "allowed_in": "infrared", "gruneisen_parameter": 1.1, "slope_cm-1_per_GPa": 0.9, "kinetic_energy_and_motion": "Bi 43%, Zr 42%, Cu 15%"}, {"frequency_cm-1": 94, "symmetry": "A1″", "allowed_in": "neither Raman nor infrared", "gruneisen_parameter": 1.7, "slope_cm-1_per_GPa": 1.5, "kinetic_energy_and_motion": "Bi 100%"}, {"frequency_cm-1": 113, "symmetry": "E′", "allowed_in": "Raman and infrared", "gruneisen_parameter": 1.4, "slope_cm-1_per_GPa": 1.4, "kinetic_energy_and_motion": "Zr 40%, Bi 32%, Cu 27%"}, {"frequency_cm-1": 123, "symmetry": "E″", "allowed_in": "Raman", "gruneisen_parameter": 1.1, "slope_cm-1_per_GPa": 1.3, "kinetic_energy_and_motion": "Zr 100%"}, {"frequency_cm-1": 128, "symmetry": "A1′", "allowed_in": "Raman", "gruneisen_parameter": 1.7, "slope_cm-1_per_GPa": 2.0, "kinetic_energy_and_motion": "Zr 100%"}, {"frequency_cm-1": 144, "symmetry": "A2′", "allowed_in": "neither Raman nor infrared", "gruneisen_parameter": 1.7, "slope_cm-1_per_GPa": 2.2, "kinetic_energy_and_motion": "Zr 100%; stretches Zr–Bi"}, {"frequency_cm-1": 149, "symmetry": "E′", "allowed_in": "Raman and infrared", "gruneisen_parameter": 1.9, "slope_cm-1_per_GPa": 2.5, "kinetic_energy_and_motion": "Zr 63%, Bi 23%"}, {"frequency_cm-1": 157, "symmetry": "E″", "allowed_in": "Raman", "gruneisen_parameter": 1.8, "slope_cm-1_per_GPa": 2.6, "kinetic_energy_and_motion": "Zr 100%; stretches Zr–Bi"}, {"frequency_cm-1": 169, "symmetry": "A2″", "allowed_in": "infrared", "gruneisen_parameter": 1.7, "slope_cm-1_per_GPa": 2.7, "kinetic_energy_and_motion": "Zr 62%, Cu 23%, Bi 15%; stretches Zr–Bi"}, {"frequency_cm-1": 177, "symmetry": "A2′", "allowed_in": "neither Raman nor infrared", "gruneisen_parameter": 1.68, "slope_cm-1_per_GPa": 2.7, "kinetic_energy_and_motion": "Zr 100%; stretches Zr–Bi"}, {"frequency_cm-1": 177, "symmetry": "E′", "allowed_in": "Raman and infrared", "gruneisen_parameter": 2.05, "slope_cm-1_per_GPa": 3.3, "kinetic_energy_and_motion": "Zr 68%, Bi 32%; stretches Zr–Bi"}, {"frequency_cm-1": 189, "symmetry": "E′", "allowed_in": "Raman and infrared", "gruneisen_parameter": 1.42, "slope_cm-1_per_GPa": 2.5, "kinetic_energy_and_motion": "Zr 75%, Cu 19%"}, {"frequency_cm-1": 201, "symmetry": "A1′", "allowed_in": "Raman", "gruneisen_parameter": 1.2, "slope_cm-1_per_GPa": 2.2, "kinetic_energy_and_motion": "Zr 100%"}, {"frequency_cm-1": 210, "symmetry": "E′", "allowed_in": "Raman and infrared", "gruneisen_parameter": 1.47, "slope_cm-1_per_GPa": 2.8, "kinetic_energy_and_motion": "Zr 62%, Cu 33%"}, {"frequency_cm-1": 213, "symmetry": "A2″", "allowed_in": "infrared", "gruneisen_parameter": 1.61, "slope_cm-1_per_GPa": 3.2, "kinetic_energy_and_motion": "Cu 56%, Zr 43%"}], "bulk_modulus_GPa": 109, "percent_change_of_axes_for_1_percent_of_volume": {"a": 0.29, "c": 0.42}}, "structure": {"cell": {"a": 7.82, "c": 3.814}, "sites": [["Zr", "3f", 0.3965, 0, 0], ["Zr", "3g", 0.7632, 0, 0.5], ["Cu", "1a", 0, 0, 0], ["Bi", "2d", "1/3", "2/3", 0.5]], "relaxed_in": "r²SCAN", "starting_structure": "a calculated one from the Materials Project"}, "ground_state": {"method": "r²SCAN", "program": "dft", "energy_above_hull_meV_per_atom": 0, "magnetic_order": "none"}, "notes_on_the_results": {"notes": ["If it's really a metal, free electrons largely hide the infrared lines.", "A separate calculation of its harmonic spectrum, by frozen waves, found no imaginary mode at its own wavevectors."]}, "run_times": {"this_property": ["r²SCAN relaxation in a fixed cell, 5 runs (9 atoms, 637 k-points): from 14 s (2 steps) to 24 s (4 steps) on 16 vCPUs (AMD EPYC), summing to 1.7 min.", "r²SCAN DFPT Γ-point phonons with their ground state, 3 runs (9 atoms, 637 k-points): 17 to 20 min each on 16 vCPUs (AMD EPYC), summing to 56 min.", "Together these used 15 vCPU-hours."]}}